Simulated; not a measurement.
{"formula": "Sr2FeWO6", "space_group": "P-1", "property": "Bader charges", "method": {"name": "r²SCAN+U (U = 2.5 eV on Fe and 3 eV on W), with Bader's analysis of the density", "program": "our DFT code", "known_error": "In our tests on over 100 crystals, our DFT code's and VASP's mean charges of an element differed by 0.01 e in the median, and by about 0.3 e at most, in perchlorates, where our DFT code's match a calculation with all the electrons."}, "notes": ["A Bader charge is not an oxidation state: in a salt it's usually smaller, and in an alloy it also counts how the atoms share the space.", "Our own script averages the atoms' charges, and gives any maximum of the density on a bond between two like atoms of a non-metal or metalloid to those atoms.", "The values leave out spin–orbit coupling.", "The remaining notes are on the crystal's structure and ground state.", "In our tests on oxides, the gap in r²SCAN with a U missed measured ones by 0.5 eV on average, and was about as often too wide as too narrow.", "r²SCAN+U can choose the wrong magnetic order, or give one to a crystal that really has none."], "caution": "The crystal's structure or ground state is in some doubt; see the notes after the results.", "values": {"mean_charges_e": {"Sr": 1.64, "Fe": 1.52, "W": 3.16, "O": -1.33}, "mean_basin_volumes_Å3": {"Sr": 15.9, "Fe": 9.0, "W": 8.4, "O": 12.9}}, "structure": {"cell": {"a": 5.578, "b": 5.662, "c": 9.701, "alpha": 89.45, "beta": 73.37, "gamma": 60.85}, "sites": [["Sr", "2i", 0.2422, 0.3795, 0.1267], ["Sr", "2i", 0.2523, 0.8744, 0.6218], ["Fe", "1a", 0, 0, 0], ["Fe", "1g", 0, 0.5, 0.5], ["W", "2i", 0.4943, 0.7521, 0.2485], ["O", "2i", 0.201, 0.8559, 0.1537], ["O", "2i", 0.2299, 0.3471, 0.6524], ["O", "2i", 0.2408, 0.0931, 0.3791], ["O", "2i", 0.2629, 0.5914, 0.8801], ["O", "2i", 0.3095, 0.583, 0.3807], ["O", "2i", 0.3294, 0.0866, 0.8838]], "relaxed_in": "r²SCAN+U (U = 2.5 eV on Fe and 3 eV on W)", "starting_structure": "a calculated one from the Materials Project"}, "ground_state": {"method": "r²SCAN+U", "program": "our DFT code", "energy_above_hull_meV_per_atom": 0, "magnetic_order": "antiferromagnetic"}, "notes_on_the_results": {"notes": ["The remaining notes are on the crystal's structure and ground state.", "The crystal's relaxation began in space group P1 with 20 atoms in the primitive cell, and ended within 0.03 Å of the higher symmetry of space group P-1.", "The lowest calculated mixture of competing phases rests on the fitted energy of Fe, with which that metal's compounds are usually off by 0.1 eV for each of its atoms, and seldom by over 0.3. Alloys and other metal-rich compounds of Fe are left out in r²SCAN+U, and one of them might lower the mixture."]}, "run_times": {"this_property": ["Our DFT code, r²SCAN+U single point with Bader charges (40 atoms, 84 k-points, spin-polarised): 3.2 min on 16 vCPUs (AMD EPYC)."]}}